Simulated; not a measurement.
{"formula": "LiTaO3", "space_group": "R-3c", "property": "elastic stiffness", "method": {"name": "r²SCAN, from the stresses under strains of about 1% with the atoms relaxed, at 0 K", "program": "dft", "known_error": "In our tests of r²SCAN on semiconductors and insulators without moments, the bulk modulus was typically 6% from the measured one (167 crystals), and the shear modulus 4%, mostly too high (57)."}, "notes": ["The constants are the independent ones, in Voigt's notation, with x along a and y in the plane of a and b.", "The first three moduli are a polycrystal's, as Hill's means of Reuss's and Voigt's bounds, and they give the sound speeds and the Debye temperature. The hydrostatic bulk modulus is a single crystal's, in the limit of zero pressure. The minimum conductivity is Cahill's estimate of what vibrations alone would carry in the same solid fully disordered, at high temperature, and isn't the crystal's.", "An elastically stable crystal can still have unstable vibrations.", "The values leave out spin–orbit coupling.", "The remaining notes are on the crystal's structure and ground state.", "In a wide-gap oxide of Ti, V, Nb, Ta, Mo or W, the gap in r²SCAN is typically 0 to 15% below the measured edge of absorption, by our tests."], "values": {"bulk_modulus_GPa": 165, "shear_modulus_GPa": 112, "young_modulus_GPa": 273, "poisson_ratio": 0.22, "elastically_stable": true, "elastic_constants_GPa": {"C11": 308, "C12": 68.1, "C13": 109, "C33": 301, "C44": 125, "C14": -35.8}, "density_g_per_cm3": 7.39, "hydrostatic_bulk_modulus_GPa": 165, "bulk_modulus_bounds_GPa": [165, 166], "shear_modulus_bounds_GPa": [107, 116], "universal_anisotropy_index": 0.44, "bulk_over_shear_modulus": 1.48, "young_moduli_along_x_y_z_GPa": [253, 253, 238], "linear_compressibilities_along_x_y_z_per_TPa": [2.14, 2.14, 1.77], "longitudinal_sound_speed_km_per_s": 6.52, "transverse_sound_speed_km_per_s": 3.89, "mean_sound_speed_km_per_s": 4.3, "debye_temperature_K": 583, "minimum_lattice_thermal_conductivity_W_per_m_K": 1.6}, "measured": ["Measured on LiTaO3 (R3c): Debye temperature 452 K (diffraction, tantalum-rich crystal, X-ray Debye-Waller factor).", "Measured on LiTaO3 (trigonal, R3c): Debye temperature 527.6 K (298 K, from elastic constants, Hill average of single-crystal elastic constants).", "Measured on LiTaO3 (trigonal, R3c): Poisson's ratio 0.207 (298 K, Hill average of measured adiabatic single-crystal elastic constants).", "Measured on LiTaO3 (R3c): Young's modulus 200 GPa (approximate value).", "Measured on LiTaO3 (trigonal, R3c): bulk modulus 126.36 GPa (298 K, Hill average of measured adiabatic single-crystal elastic constants).", "Measured on LiTaO3 (trigonal, R3c): bulk modulus 126.36 GPa (298 K, adiabatic, Hill average of single-crystal elastic constants).", "Measured on LiTaO3 (R3c): density 7450 kg/m³ (single crystal, trigonal 3m).", "Measured on LiTaO3 (R3c): density 7.454 g/cm³.", "Measured on LiTaO3 (trigonal (3m), R3c): density 7.46 g/cm³ (single crystal).", "Measured on LiTaO3 (R3c): longitudinal speed of sound 6.19 km/s (acoustic velocity for backward Brillouin scattering).", "Measured on LiTaO3 (R3c): longitudinal speed of sound 6.16 km/s.", "Measured on LiTaO3 (R3c): longitudinal speed of sound 6.19 km/s.", "Measured on LiTaO3 (trigonal, R3c): shear modulus 92.02 GPa (298 K, Hill average of single-crystal elastic constants).", "Measured on LiTaO3 (trigonal, R3c): transverse speed of sound 3.514 km/s (298 K, Hill average of single-crystal elastic constants).", "Measured on LiTaO3 (R3c): transverse speed of sound 3.6 km/s."], "structure": {"cell": {"a": 5.181, "c": 13.685}, "sites": [["Li", "6a", 0, 0, 0.25], ["Ta", "6b", 0, 0, 0], ["O", "18e", 0.379, 0, 0.25]], "relaxed_in": "r²SCAN", "starting_structure": "a calculated one from the Open Quantum Materials Database"}, "ground_state": {"method": "r²SCAN", "program": "dft", "energy_above_hull_meV_per_atom": 17, "magnetic_order": "none"}, "notes_on_the_results": {"notes": ["The remaining notes are on the crystal's structure and ground state.", "The crystal lies 17 meV per atom above another structure of this formula, a measured one (COD 2101846) in space group R3c."]}, "run_times": {"this_property": ["r²SCAN relaxation in a fixed cell for the elastic constants, 4 runs (10 atoms, 6×6×6 k-mesh): from 9 s (5 steps) to 12 s (4 steps) on 16 vCPUs, summing to 40 s.", "r²SCAN relaxation in a fixed cell for the elastic constants (10 atoms, 6×6×6 k-mesh, 1 step): 9 s on 4 vCPUs (AMD EPYC).", "Together these used 11 vCPU-minutes."]}}